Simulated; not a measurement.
{"formula": "TlBiI4", "space_group": "C2/c", "property": "relaxed structure and formation energy", "method": {"name": "r²SCAN+rVV10", "program": "dft"}, "notes": ["A learned potential took the relaxation's first steps, and DFT finished it. No distortion of lower symmetry was looked for, except any that an order of spins or orbitals brings, so the crystal may be unstable against one.", "The values with spin–orbit coupling rest on a further run, with no atom moved. All the others leave it out. In our tests on four compounds of Pb, formation energies lay 0.12 eV per atom below measured enthalpies on average without the coupling, and 0.03 below with it.", "The hull is built from a list of measured and predicted phases of these elements, in the same method. Most of those were relaxed by a learned potential and then loosely by DFT, which in a few left the potential's cell as it was.", "Without spin–orbit coupling, which lowers free atoms of Tl, Pb, Bi and Po, the cohesive energy is too high.", "A label such as I1 counts that element's sites, in the structure's order.", "The formation energy is relative to hcp Tl, rhombohedral Bi and solid I₂.", "Our list of phases has no other structure of this formula, so none was compared.", "Without spin–orbit coupling, the gap in r²SCAN+rVV10 of a compound of Pb, Bi or Po can be far wider than the real one, as it is in PbTe and Bi₂Te₃.", "With spin–orbit coupling a gap in r²SCAN+rVV10 is usually too narrow, so it needn't be nearer the real one than the gap without."], "values": {"formation_energy_eV_per_atom": -0.552, "energy_above_hull_meV_per_atom": 38, "cohesive_energy_eV_per_atom": 2.34, "band_gap_eV": 2.16, "gap_is_direct": true, "least_direct_gap_eV": 2.16, "density_g_per_cm3": 5.77, "volume_Å3_per_atom": 44.16, "magnetic_order": "none", "formation_energy_with_spin_orbit_eV_per_atom": -0.472, "band_gap_with_spin_orbit_eV": 1.23, "least_direct_gap_with_spin_orbit_eV": 1.23, "dimensions_of_bonding": 3, "is_polar": false, "nearest_neighbours_Å": {"Bi–I": 3.02, "Tl–I": 3.39}, "neighbours": {"Tl": "6 I (2 at 3.39, 2 at 3.47 and 2 at 3.49 Å) [TlI₆ octahedron, angles 76 to 102°]", "Bi": "6 I (2 at 3.02, 2 at 3.10 and 2 at 3.18 Å) [BiI₆ octahedron, angles 84 to 95°]", "I1": "2 Bi at 3.10 and 3.18 Å and 1 Tl at 3.49 Å", "I2": "1 Bi at 3.02 Å and 2 Tl at 3.39 and 3.47 Å"}, "lowest_mixture_of_other_formulas": [{"formula": "Tl3BiI6", "space_group": "P2_1/c", "share_of_atoms": 0.556, "formation_energy_eV_per_atom": -0.651, "structure_is_from": "the Materials Project"}, {"formula": "BiI3", "space_group": "R-3", "share_of_atoms": 0.444, "formation_energy_eV_per_atom": -0.513, "structure_is_from": "the Materials Project"}], "energy_above_that_mixture_meV_per_atom": 38}, "structure": {"cell": {"a": 8.673, "b": 19.326, "c": 7.416, "beta": 121.5}, "sites": [["Tl", "4e", 0, 0.1941, 0.25], ["Bi", "4e", 0, 0.4331, 0.25], ["I", "8f", 0.2465, 0.4481, 0.7358], ["I", "8f", 0.2341, 0.3271, 0.2057]], "relaxed_in": "r²SCAN+rVV10", "before_relaxation": {"source": "a calculated one from the Alexandria database", "space_group": "C2/c", "cell": {"a": 9.364, "b": 19.401, "c": 7.822, "beta": 119.86}, "sites": [["Tl", "4e", 0, 0.19, 0.25], ["Bi", "4e", 0, 0.4345, 0.25], ["I", "8f", 0.2196, 0.4468, 0.7064], ["I", "8f", 0.2274, 0.327, 0.2303]]}}, "notes_on_the_results": {"notes": ["Through its 6 I, Tl shares edges with 2 Tl and 3 Bi, and corners with 2 Bi. Through its 6 I, Bi shares edges with 3 Tl and 2 Bi, and corners with 2 Tl.", "No moments survive from a start with parallel spins.", "The band gap is direct, at the zone-boundary point k = (0, 1, 0). Here k is in the reciprocal axes of the conventional cell."], "on_the_method": {"known_error": "On compounds with a large volume per atom in our tests, it missed measured formation enthalpies by 0.06 eV per atom and volumes by 1.7% on average. Its competing phases and elements may have used any of our builds. Put on one zero, their energies agreed within 0.13 meV per atom in nine of ten, but about one magnetic run in fifty ended in another state."}}, "run_times": {"relaxation_and_ground_state": ["The learned potential PET-MAD, first guess at the structure, which DFT may not use (12 atoms): 19 s on 4 vCPUs (AMD EPYC).", "r²SCAN+rVV10 single point, 2 runs (12 atoms): 20 s (12 k-points) and 44 s (20 k-points, spin-polarised) on 4 vCPUs (Intel Xeon).", "r²SCAN+rVV10 relaxation, 3 runs (12 atoms): from 10 s (20 k-points, 2 steps) to 24 s (20 k-points, 9 steps) on 16 vCPUs (Intel Xeon), summing to 53 s.", "r²SCAN+rVV10 single point with band energies (12 atoms, 20 k-points, bands at 69 k-points): 19 s on 16 vCPUs (AMD EPYC).", "r²SCAN+rVV10 single point with band energies (12 atoms, 20 k-points, bands at 5 k-points): 29 s on 4 vCPUs (Intel Xeon).", "r²SCAN+rVV10+SOC single point with band energies, 2 runs (12 atoms, 12 k-points): 17 s (bands at 10 k-points) and 23 s (with a search for the band edges over many further k-points) on 16 vCPUs (Intel Xeon).", "Together these used 37 vCPU-minutes."]}}